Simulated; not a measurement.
{"formula": "C11H9CuIN3O", "space_group": "P-1", "property": "Seebeck coefficient against doping and temperature", "of": {"carriers": "electrons"}, "method": {"name": "Boltzmann equation at a constant relaxation time, on r²SCAN's bands with spin–orbit coupling and without rVV10", "program": "The DFT code and BoltzTraP2 26.3.1", "known_error": "In our only tests with gaps over 1 eV in r²SCAN, on three oxides and TiCoSb, whose gaps reach 2.2 eV, it fell short of all 14 measured coefficients, typically by a third. Our checks add no k-points between the lines that a note describes, so a value can occasionally be off by several times what they show, above all where many bands cross near an edge, as in a supercell."}, "notes": ["Each mass is that of one parabolic band with as many electrons and the same conductivity or Seebeck coefficient. Those are of the electrons alone, and count the undoped crystal's own among them.", "The values without an axis are for grains of all orientations side by side. In so low a symmetry the axes are the conductivity's principal ones, which are found anew at each doping and temperature.", "While one sign of carrier conducts, the coefficient depends on how the relaxation time changes with energy, and not on its length. The second set of values has scattering in proportion to the density of states, which in doped crystals missed measurements by more, nearly always falling short, and sometimes had the wrong sign.", "The highest power factor is sought among the dopings of 10¹⁷ to 10²¹ per cm³ that give the coefficient the carriers' own sign, and leave the Fermi level within 0.5 eV of the gap.", "Doping only moves the Fermi level in the static crystal's bands, which is crude at 10²¹ per cm³. Phonon drag and polarons are left out, and whether the crystal can be so doped or so heated isn't calculated.", "The remaining notes are on the crystal's structure and ground state.", "r²SCAN binds monovalent Cu in halides too weakly against divalent Cu and the metal, by 0.3 to 0.5 eV for each Cu atom in our tests against measurement. So it makes the real CuCl, CuBr and CuI unstable, and halides with less Cu too stable.", "r²SCAN+rVV10 puts Cu's and Ag's filled d levels too high, so such a compound's gap is typically 0.6 to 1.1 eV too narrow, and can close."], "caution": "Some of these results are doubtful; see the notes after them.", "structure": {"cell": {"a": 8.567, "b": 8.754, "c": 9.231, "alpha": 69.69, "beta": 69.55, "gamma": 85.41}, "sites": [["Cu", "2i", 0.0652, 0.1041, 0.3617], ["C", "2i", 0.0077, 0.7411, 0.1603], ["C", "2i", 0.1254, 0.8056, 0.8685], ["C", "2i", 0.1474, 0.7538, 0.0205], ["C", "2i", 0.1445, 0.2136, 0.8588], ["C", "2i", 0.1548, 0.1609, 0.0148], ["C", "2i", 0.2213, 0.426, 0.2092], ["C", "2i", 0.3134, 0.713, 0.0358], ["C", "2i", 0.3301, 0.5588, 0.1597], ["C", "2i", 0.3469, 0.2637, 0.3883], ["C", "2i", 0.4536, 0.5382, 0.2307], ["C", "2i", 0.4614, 0.3892, 0.3463], ["O", "2i", 0.4257, 0.9479, 0.837], ["N", "2i", 0.0226, 0.1538, 0.1496], ["N", "2i", 0.2289, 0.2813, 0.3202], ["N", "2i", 0.4483, 0.8032, 0.9495], ["H", "2i", 0.0199, 0.7005, 0.2807], ["H", "2i", 0.1239, 0.4351, 0.1572], ["H", "2i", 0.2289, 0.8139, 0.7569], ["H", "2i", 0.2545, 0.2165, 0.7541], ["H", "2i", 0.2718, 0.1241, 0.0344], ["H", "2i", 0.3495, 0.1445, 0.4774], ["H", "2i", 0.4452, 0.6312, 0.5952], ["H", "2i", 0.4614, 0.0019, 0.2232], ["H", "2i", 0.4603, 0.3607, 0.8043], ["I", "2i", 0.2116, 0.8289, 0.4322]], "relaxed_in": "r²SCAN+rVV10", "starting_structure": "a measured one from the Crystallography Open Database"}, "values": {"net_doping_per_cm3": [1e+18, 1e+19, 1e+20, 1e+21], "seebeck_coefficient_microvolt_per_K": {"300 K": [-652, -454, -258, -72], "600 K": [-708, -510, -312, -111], "900 K": [-716, -533, -334, -130]}, "seebeck_coefficient_with_scattering_by_density_of_states_microvolt_per_K": {"300 K": [-594, -396, -204, -45], "600 K": [-677, -478, -281, -92], "900 K": [-698, -513, -315, -116]}, "seebeck_coefficient_by_axis_microvolt_per_K": {"best conducting": {"300 K": [-662, -464, -268, -77], "600 K": [-714, -515, -316, -114], "900 K": [-721, -537, -338, -134]}, "second": {"300 K": [-646, -448, -252, -65], "600 K": [-703, -505, -306, -105], "900 K": [-711, -527, -328, -122]}, "third": {"300 K": [-594, -396, -199, -37], "600 K": [-670, -472, -274, -83], "900 K": [-678, -507, -309, -110]}}, "conductivity_over_relaxation_time_1e18_per_ohm_m_s": {"300 K": [0.006, 0.06, 0.57, 4.0], "600 K": [0.0036, 0.036, 0.35, 2.7], "900 K": [0.003, 0.026, 0.25, 2.0]}, "conductivity_over_relaxation_time_by_axis_1e18_per_ohm_m_s": {"best conducting": {"300 K": [0.012, 0.12, 1.1, 8.6], "600 K": [0.0076, 0.076, 0.74, 5.9], "900 K": [0.0063, 0.054, 0.53, 4.4]}, "second": {"300 K": [0.0046, 0.046, 0.43, 2.9], "600 K": [0.0027, 0.027, 0.26, 1.9], "900 K": [0.0021, 0.018, 0.18, 1.4]}, "third": {"300 K": [0.0016, 0.016, 0.14, 0.53], "600 K": [0.00068, 0.0067, 0.063, 0.39], "900 K": [0.00048, 0.0041, 0.039, 0.28]}}, "undoped_seebeck_coefficient_microvolt_per_K": {"600 K": -1152, "900 K": -790}, "undoped_seebeck_coefficient_with_scattering_by_density_of_states_microvolt_per_K": {"600 K": -1136, "900 K": -781}, "undoped_seebeck_coefficient_by_axis_microvolt_per_K": {"best conducting": {"600 K": -1167, "900 K": -800}, "second": {"600 K": -1149, "900 K": -784}, "third": {"600 K": -1005, "900 K": -679}}, "undoped_conductivity_over_relaxation_time_1e18_per_ohm_m_s": {"600 K": 1.8e-05, "900 K": 0.0011}, "undoped_conductivity_over_relaxation_time_by_axis_1e18_per_ohm_m_s": {"best conducting": {"600 K": 3.6e-05, "900 K": 0.0024}, "second": {"600 K": 1.3e-05, "900 K": 0.00081}, "third": {"600 K": 3.4e-06, "900 K": 0.00019}}, "undoped_carriers_of_each_sign_per_cm3": {"600 K": 4800000000000000.0, "900 K": 4.4e+17}, "fermi_level_above_the_conduction_band_bottom_eV": {"300 K": [-0.14, -0.08, -0.01, 0.07], "600 K": [-0.34, -0.22, -0.1, 0.05], "900 K": [-0.54, -0.37, -0.19, 0.01]}, "conductivity_mass_in_electron_masses": {"300 K": [4.7, 4.7, 4.9, 7.0], "600 K": [7.7, 7.7, 8.0, 10], "900 K": [11, 11, 11, 14]}, "seebeck_mass_in_electron_masses": {"300 K": [3.4, 3.4, 3.4, 2.5], "600 K": [2.6, 2.6, 2.6, 2.0], "900 K": [2.1, 2.1, 2.1, 1.7]}, "highest_power_factor_over_relaxation_time_1e10_W_per_m_K2_s": {"300 K": 4.5, "600 K": 4.8, "900 K": 4.2}, "doping_at_that_power_factor_per_cm3": {"300 K": 3e+20, "600 K": 4e+20, "900 K": 5e+20}, "seebeck_coefficient_at_that_power_factor_microvolt_per_K": {"300 K": -180, "600 K": -195, "900 K": -200}, "gap_of_these_bands_eV": 1.3}, "ground_state": {"method": "r²SCAN+rVV10", "program": "dft", "energy_above_hull_meV_per_atom": 297, "magnetic_order": "none"}, "notes_on_the_results": {"notes": ["The undoped crystal's own electrons and holes change the coefficient by 10 μV/K or more up to 10¹⁸ per cm³ at 900 K, and the second set's often at heavier doping and lower temperature too. Those values hang on the gap, and on giving electrons and holes the same relaxation time. r²SCAN usually makes a gap too narrow. HSE06 gives these bands a gap of 2.62 eV.", "The bands have a gap of 1.30 eV, against a gap of 1.31 eV without spin–orbit coupling.", "Within 0.3 eV of their bottom, the conduction bands have minima at the zone-boundary point k = (0.5, 0, 0) (one valley) and at the zone-boundary point k = (0.5, −0.5, 0) (one valley, 0.14 eV higher). Here k is in the reciprocal axes of the conventional cell. Valleys with a barrier of under 15 meV between them count as one. Where two bands cross, the interpolation can make the crossing look like a valley.", "The sums count the calculated bands' states within 1.2 eV of the band edges, with BoltzTraP2's limit on the Fermi function's argument (fd._FD_XMAX) set to 60. For the second set, our script finds the mean squared velocity at each energy in bins of 0.005 meV, on up to eight randomly shifted k-meshes.", "BoltzTraP2 interpolated the bands from 162 k-points that symmetry leaves distinct, and misses further points near the edges by about 1 meV. The crystal's lattice planes lie up to 8.2 Å apart, so each k-point near a band edge was put on a line of 16 across the zone, at right angles to those planes. As a check, the sums were repeated with lines of half as many, and with a Fourier series that is smoother from one line to the next, each time with other random shifts. That changes the given tables of Seebeck coefficients and conductivities by 3% or less, with a coefficient's size taken as at least 86 μV/K and at most 500.", "The undoped values hang on the gap, and the coefficient above all on the assumption that electrons and holes have the same relaxation time. At 600 K they hold only for a perfect crystal, since a real one's defects can outnumber so few carriers. At 300 K so few carriers cross the gap that they aren't given."]}, "run_times": {"this_property": ["r²SCAN single point, 2 runs (52 atoms): 11 s (18 k-points) and 26 s (80 k-points) on 16 vCPUs (AMD EPYC).", "r²SCAN single point with band energies, 3 runs (52 atoms, 18 k-points): from 17 s (bands at 30 k-points) to 37 s (bands at 98 k-points) on 16 vCPUs (AMD EPYC), summing to 75 s.", "r²SCAN+SOC single point with band energies, 2 runs (52 atoms, 18 k-points): 79 s (bands at 40 k-points) and 80 s (bands at 42 k-points) on 16 vCPUs (Intel Xeon).", "r²SCAN+SOC single point with band energies (52 atoms, 18 k-points, bands at 126 k-points): 3.9 min on 16 vCPUs (Intel Xeon).", "BoltzTraP2, band interpolation and Boltzmann transport, 3 runs (52 atoms, 16 bands): from 10 s (82 irreducible k-points) to 13 s (162 irreducible k-points) on 4 vCPUs (AMD EPYC), summing to 33 s.", "BoltzTraP2, band interpolation and search for valleys (52 atoms, 16 bands, 42 irreducible k-points): 1 s on 4 vCPUs (AMD EPYC).", "Together these used 2.3 vCPU-hours."]}}